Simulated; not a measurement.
{"formula": "CsAuCl3", "space_group": "I4/mmm", "property": "phonon spectrum", "method": {"name": "harmonic phonons by finite displacements in r²SCAN+rVV10", "program": "The DFT code for the forces and phonopy 4.13 for the interpolation, with our own scripts for the force constants and sums", "known_error": "In our tests of r²SCAN on insulators without moments, the highest optical frequency at Γ, without any longitudinal shift, was typically 1.3% from the measured one (91 crystals) and the entropy at 298 K 1.2% (62), with nine in ten within about 6 and 4%, but one soft polar mode was 30% too low."}, "notes": ["The force constants are from frozen waves at 4 distinct wavevectors, on a superlattice that is at least 14 Å across.", "The LO–TO splitting is from Born charges and ε∞ found by perturbation theory with r²SCAN.", "The optical frequencies at Γ are without the shift of the longitudinal modes.", "The sums over the modes are given whether or not the crystal survives to each temperature, and leave out anharmonicity and thermal expansion.", "An instability between the calculated wavevectors could be missed, as could a weak one to a uniform strain.", "The Debye temperature is that of a Debye spectrum with the same mean frequency, and can lie far from the usual one, which rests on the sound waves.", "The dispersion's lines are in the reciprocal axes of the conventional cell, and run from Γ up to the wave that doubles the primitive cell. A point with * is interpolated, which is least sure for the lowest branches, and can make a real mode imaginary. At ζ = 0 the longitudinal modes have their shift for that direction.", "Wavevectors q are in the reciprocal axes of the conventional cell.", "The values leave out spin–orbit coupling."], "caution": "The crystal's structure or ground state is in some doubt; see the notes after the results.", "values": {"has_imaginary_modes": false, "highest_frequency_cm-1": 340, "optical_frequencies_at_gamma_cm-1": [44, 44, 44, 47, 49, 49, 58, 60, 60, 70, 70, 77, 103, 103, 112, 120, 120, 136, 156, 159, 159, 236, 265, 314, 327, 327, 330], "highest_longitudinal_frequency_at_gamma_cm-1": 340, "frequencies_at_zone_boundary_cm-1": {"q = (0, 0, 1)": [30, 30, 36, 36, 42, 47, 47, 47, 59, 60, 69, 71, 71, 78, 78, 92, 92, 113, 121, 121, 139, 159, 159, 159, 236, 276, 309, 327, 327, 331], "q = (1/2, 1/2, 0)": [30, 34, 36, 37, 39, 44, 45, 50, 60, 61, 69, 70, 74, 74, 78, 91, 109, 114, 121, 125, 135, 153, 158, 160, 251, 265, 306, 327, 328, 330], "q = (1/2, 0, 1/2)": [34, 36, 39, 39, 48, 50, 51, 56, 57, 58, 58, 61, 64, 82, 84, 86, 90, 116, 120, 123, 138, 155, 158, 160, 261, 292, 294, 320, 331, 332]}, "dispersion_cm-1": {"(ζ, 0, 0)": {"ζ = 0": [0, 0, 0, 44, 44, 44, 47, 49, 52, 58, 60, 60, 69, 73, 77, 103, 103, 112, 120, 123, 136, 156, 159, 159, 236, 265, 314, 327, 329, 330], "ζ = 1/2*": [27, 34, 40, 43, 44, 48, 49, 51, 57, 59, 61, 64, 68, 76, 84, 89, 96, 116, 120, 122, 138, 155, 158, 161, 261, 288, 299, 320, 331, 331], "ζ = 1": [30, 30, 36, 36, 42, 47, 47, 47, 59, 60, 69, 71, 71, 78, 78, 92, 92, 113, 121, 121, 139, 159, 159, 159, 236, 276, 309, 327, 327, 331]}, "(ζ, ζ, 0)": {"ζ = 0": [0, 0, 0, 44, 44, 44, 47, 49, 52, 58, 60, 60, 69, 73, 77, 103, 103, 112, 120, 123, 136, 156, 159, 159, 236, 265, 314, 327, 329, 330], "ζ = 1/4*": [20, 21, 42, 44, 45, 46, 46, 47, 51, 61, 63, 64, 68, 73, 83, 90, 106, 114, 121, 123, 137, 154, 159, 159, 250, 278, 303, 327, 328, 330], "ζ = 1/2": [30, 34, 36, 37, 39, 44, 45, 50, 60, 61, 69, 70, 74, 74, 78, 91, 109, 114, 121, 125, 135, 153, 158, 160, 251, 265, 306, 327, 328, 330]}, "(0, 0, ζ)": {"ζ = 0": [0, 0, 0, 44, 44, 44, 49, 49, 58, 58, 60, 60, 69, 69, 77, 103, 103, 112, 120, 120, 144, 156, 159, 159, 236, 265, 314, 327, 327, 340], "ζ = 1/2*": [19, 19, 42, 42, 42, 43, 47, 47, 58, 60, 66, 69, 69, 71, 71, 97, 97, 113, 121, 121, 142, 158, 159, 159, 236, 271, 310, 327, 327, 337], "ζ = 1": [30, 30, 36, 36, 42, 47, 47, 47, 59, 60, 69, 71, 71, 78, 78, 92, 92, 113, 121, 121, 139, 159, 159, 159, 236, 276, 309, 327, 327, 331]}}, "density_of_states": {"bin_width_cm-1": 20, "percent_of_modes": [1, 9, 22, 17, 8, 5, 10, 8, 2, 0, 0, 0, 3, 2, 3, 2, 10]}, "mean_frequency_cm-1": 126, "mean_frequency_by_element_cm-1": {"Cs": 47, "Au": 96, "Cl": 162}, "debye_temperature_of_the_mean_frequency_K": 241, "widest_gap_cm-1": 75, "branch_groups": [{"branches": 20, "range_cm-1": [0, 125], "kinetic_energy_percent": {"Cl": 46, "Cs": 30, "Au": 24}}, {"branches": 1, "range_cm-1": [135, 144], "kinetic_energy_percent": {"Cl": 76, "Au": 24}}, {"branches": 3, "range_cm-1": [153, 161], "kinetic_energy_percent": {"Cl": 88, "Au": 11}}, {"branches": 6, "range_cm-1": [236, 340], "kinetic_energy_percent": {"Cl": 89, "Au": 11}}], "zero_point_energy_meV_per_atom": 23.4, "vibrational_free_energy_meV_per_atom": {"50 K": 21, "100 K": 13, "200 K": -17, "298 K": -58, "600 K": -228, "1000 K": -514}, "vibrational_entropy_J_per_K_mol_atoms": {"50 K": 10.1, "100 K": 21.1, "200 K": 35.6, "298 K": 45.0, "600 K": 62.0, "1000 K": 74.6}, "isochoric_heat_capacity_J_per_K_mol_atoms": {"50 K": 13.0, "100 K": 18.8, "200 K": 22.7, "298 K": 23.8, "600 K": 24.6, "1000 K": 24.8}, "isochoric_specific_heat_at_298_K_J_per_g_K": 0.273, "mean_on_site_force_constant_N_per_m": {"Cs": 18, "Au": 198, "Cl": 74}, "rms_displacement_along_one_axis_at_298_K_Å": {"Cs": 0.177, "Au": 0.126, "Cl": 0.166}, "rms_displacement_along_one_axis_at_0_K_Å": {"Cs": 0.054, "Au": 0.038, "Cl": 0.066}, "rms_displacement_by_axis_at_298_K_Å": {"Cs": {"c": 0.182, "perpendicular to c": 0.175}, "Au": {"c": 0.121, "perpendicular to c": 0.128}, "Cl": {"c": 0.165, "perpendicular to c": 0.167}}}, "structure": {"cell": {"a": 7.342, "c": 10.799}, "sites": [["Cs", "4d", 0, 0.5, 0.25], ["Au", "2a", 0, 0, 0], ["Au", "2b", 0, 0, 0.5], ["Cl", "4e", 0, 0, 0.2143], ["Cl", "8h", 0.2744, 0.2744, 0]], "relaxed_in": "r²SCAN+rVV10", "starting_structure": "a measured one from the Crystallography Open Database"}, "ground_state": {"method": "r²SCAN+rVV10", "program": "dft", "energy_above_hull_meV_per_atom": 0, "magnetic_order": "none"}, "notes_on_the_results": {"notes": ["The zone's boundary is listed only where a wave doubles the cell. The softest mode there has 71% of its kinetic energy on Au and 27% on Cl, and moves the atoms mostly perpendicular to c. Au moves furthest.", "The remaining notes are on the crystal's structure and ground state.", "In our tests on compounds of Rh, Ir, Pd, Pt or Au with oxygen or a halogen, so narrow a gap in r²SCAN+rVV10 was typically 45 to 65% narrower than HSE06's, which may itself be too wide."]}, "run_times": {"this_property": ["r²SCAN+rVV10 single point (10 atoms, 6×6×6 k-mesh): 18 s on 4 vCPUs (AMD EPYC).", "r²SCAN+rVV10 single point, 31 runs: from 17 s (10 atoms, 6×6×6 k-mesh) to 66 s (20 atoms, 108 k-points) on 16 vCPUs (AMD EPYC), summing to 18 min.", "r²SCAN DFPT permittivity and Born charges with their ground state (10 atoms, 5×5×5 k-mesh, 14×14×14 k-mesh for the density and further k-points of its own for the field's response): 47 s on 16 vCPUs (AMD EPYC).", "phonopy, phonon spectrum and thermal properties from given force constants (10 atoms): 3 s on 4 vCPUs (Intel Xeon).", "phonopy, phonon density of states from given force constants (10 atoms): 3 s on 4 vCPUs (Intel Xeon).", "phonopy, phonon dispersion from given force constants (10 atoms): 1 s on 4 vCPUs (AMD EPYC).", "Together these used 4.9 vCPU-hours."]}}